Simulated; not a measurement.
{"formula": "Ag4CuCl7", "space_group": "Cm", "property": "orbital make-up of the electronic states", "method": {"name": "r²SCAN+U+rVV10 (U = 3 eV on Cu), with Löwdin's projections of the states", "program": "our DFT code", "known_error": "In our tests on eleven compounds of Cr to Ni, VASP's U, which acts on other orbitals than our DFT code's, gave the d states 1 to 9 points more of the valence edge, in one made the lowest empty state another band's, and moved the d states' centre up by up to 0.4 eV and the anion's p down by up to 0.6 in the five where those were compared, while another choice of orbitals often changes a share by 10 to 60% of itself."}, "notes": ["Our DFT code projects the states on free atoms' orbitals, made orthogonal by Löwdin's method, and our own script averages over energy, so counts and shares are approximate.", "A shell's centre is the mean energy of the middle 80% of its filled states, over all its element's atoms, and its marks are the means around their 10% and 90% points. Its count includes its share of the bonds, so a formally empty shell has one too.", "Energies are from the Fermi level, and states are counted down to −12 eV, or −17 for Cl 3p. A shell may have gaps between its marks, so its centre is a mean and needn't be a level. Weight in a distant band can pull a mark far out, and the centre too.", "The U lowers the filled states of the shell that it acts on and raises the empty ones, so these figures depend on its size.", "Densities of states are of both spins, and are converged to about 5%, except beside narrow peaks and in dips. Those at the Fermi level are averaged over about 0.1 eV, so beside a steep edge they take in its tail.", "The rest of the states lies in shells that aren't named, such as most elements' outer s, or in no orbital, as between the atoms. Most metals' empty p shells aren't projected on, so their neighbours' counts and shares take in part of that weight.", "The remaining notes are on the crystal's structure and ground state.", "r²SCAN+U+rVV10 can choose the wrong magnetic order, or give one to a crystal that really has none."], "caution": "The crystal's structure or ground state is in some doubt; see the notes after the results.", "structure": {"cell": {"a": 12.349, "b": 3.663, "c": 13.715, "beta": 126.91}, "sites": [["Ag", "2a", 0, 0, 0], ["Ag", "2a", 0.0789, 0, 0.7808], ["Ag", "2a", 0.2091, 0, 0.5961], ["Ag", "2a", 0.7763, 0, 0.347], ["Cu", "2a", 0.4034, 0, 0.196], ["Cl", "2a", 0.0691, 0, 0.2513], ["Cl", "2a", 0.3372, 0, 0.0018], ["Cl", "2a", 0.464, 0, 0.3887], ["Cl", "2a", 0.4782, 0, 0.838], ["Cl", "2a", 0.6566, 0, 0.6997], ["Cl", "2a", 0.7254, 0, 0.1374], ["Cl", "2a", 0.8195, 0, 0.5488]], "relaxed_in": "r²SCAN+U+rVV10 (U = 3 eV on Cu)", "starting_structure": "a calculated one from the Alexandria database"}, "values": {"filled_shells": {"Ag 4d": {"electrons_per_atom": 9.8, "centre_eV": -2.46, "lower_mark_eV": -4.2, "upper_mark_eV": -1.0}, "Cu 3d": {"electrons_per_atom": 9.4, "centre_eV": -3.85, "lower_mark_eV": -5.3, "upper_mark_eV": -2.1}, "Cl 3p": {"electrons_per_atom": 5.5, "centre_eV": -3.05, "lower_mark_eV": -5.0, "upper_mark_eV": -0.8}}, "states_at_the_fermi_level_per_eV_per_atom": 0.52, "mean_states_per_eV_per_atom_in_ranges_from_the_fermi_level": {"−1.5 to 0 eV": 0.89, "−0.3 to 0 eV": 0.59, "0 to 0.3 eV": 0.28, "0 to 1.5 eV": 0.11}, "shares_at_the_fermi_level_percent": {"Cl 3p": 54, "Ag 4d": 41, "Cu 3d": 2, "the rest": 2}, "states_at_the_fermi_level_per_eV_per_atom_of_its_element": {"Ag 4d": 0.64, "Cu 3d": 0.15, "Cl 3p": 0.49}}, "ground_state": {"method": "r²SCAN+U+rVV10", "program": "our DFT code", "energy_above_hull_meV_per_atom": 31, "magnetic_order": "ferromagnetic", "kind_of_order_is_decided_in_this_method": false}, "notes_on_the_results": {"notes": ["Within 1.5 eV of the Fermi level the density of states, per eV and atom and averaged over about 0.1 eV, is highest (1.18) at the lower end of that range. Within 1.5 eV of the Fermi level it is lowest (0.000) at the upper end of that range.", "The remaining notes are on the crystal's structure and ground state.", "The crystal's relaxation moved far from the starting structure.", "The crystal's strongest bonds, judged by their lengths, formed layers before its relaxation, and now form a three-dimensional network.", "The magnetic order is undecided, since the lowest states are too close to rank with confidence.", "The electrons with a U may settle in several states, and this is the lowest that a search found in this cell.", "The crystal comes out as a metal with its U, which suits insulators: a U favours moments, and an order of charges or orbitals that would open a gap can be missed."]}, "run_times": {"this_property": ["Our DFT code, r²SCAN+U+rVV10 single point with density of states (12 atoms, 10×10×10 k-mesh, 19×19×19 k-mesh for the density of states, spin-polarised): 17 min on 16 vCPUs (Intel Xeon).", "Our DFT code, r²SCAN+U+rVV10 single point with density of states (12 atoms, 16×16×16 k-mesh, 19×19×19 k-mesh for the density of states, spin-polarised): 19 min on 32 vCPUs (Intel Xeon).", "Together these used 15 vCPU-hours."]}}